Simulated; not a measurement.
{"formula": "MnCr2Se2S2", "space_group": "F-43m", "property": "Bader charges", "method": {"name": "r²SCAN, with Bader's analysis of the density", "program": "our DFT code", "known_error": "In our tests on over 100 crystals, our DFT code's and VASP's mean charges of an element differed by 0.01 e in the median, and by about 0.3 e at most, in perchlorates, where our DFT code's match a calculation with all the electrons."}, "notes": ["Sites are numbered by element in the order of the structure's list, and are given only where an element's atoms differ by 0.05 e or more.", "A Bader charge is not an oxidation state: in a salt it's usually smaller, and in an alloy it also counts how the atoms share the space.", "Our own script averages the atoms' charges, and gives any maximum of the density on a bond between two like atoms of a non-metal or metalloid to those atoms.", "The remaining notes are on the crystal's structure and ground state.", "r²SCAN can choose the wrong magnetic order, or give one to a crystal that really has none."], "caution": "The crystal's structure or ground state is in some doubt; see the notes after the results.", "structure": {"cell": {"a": 10.378}, "sites": [["Mn", "4a", 0, 0, 0], ["Mn", "4c", 0.25, 0.25, 0.25], ["Cr", "16e", 0.6203, 0.6203, 0.6203], ["Se", "16e", 0.8642, 0.8642, 0.8642], ["S", "16e", 0.3864, 0.3864, 0.3864]], "relaxed_in": "r²SCAN", "starting_structure": "a calculated one from the Materials Project"}, "values": {"mean_charges_e": {"Mn": 1.19, "Cr": 1.35, "Se": -0.89, "S": -1.06}, "charges_of_unlike_sites_e": {"Mn1": 1.12, "Mn2": 1.25}, "mean_basin_volumes_Å3": {"Mn": 14.7, "Cr": 10.3, "Se": 27.2, "S": 25.0}}, "ground_state": {"method": "r²SCAN", "program": "our DFT code", "energy_above_hull_meV_per_atom": 11, "magnetic_order": "ferrimagnetic"}, "notes_on_the_results": {"notes": ["The remaining notes are on the crystal's structure and ground state.", "Without a U, the gap in r²SCAN of a compound with moments on an open d shell can be several times too narrow."]}, "run_times": {"this_property": ["Our DFT code, r²SCAN single point with Bader charges (14 atoms, 5×5×5 k-mesh, spin-polarised): 57 s on 4 vCPUs (AMD EPYC)."]}}